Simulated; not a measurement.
{"material": "amorphous SiO₂/largely crystalline HfO₂ with an oxide layer of 75% Ba and 25% Dy", "family": "dipole layers between amorphous silica and largely crystalline hafnia", "design": {"dopant": "Ba", "codopant": "Dy", "share": 25}, "added_cations_1e14_per_cm2": {"Ba": 5.44, "Dy": 1.81}, "method": "Learned potentials made this structure. NEP89 quenched the two films, and PET-MAD relaxed them, and then, with every mass set to 25 u, melted the middle of the stack at 5000 K, held it at 3200 K for 4.5 ps, cooled it to 1400 K in 9 ps and then to 100 K, and relaxed it. r²SCAN in our DFT code at 500 eV (PAW, Γ point, dipole correction) then relaxed it for up to 12 steps, towards 0.12 eV/Å. Atoms tagged 0 stayed where the potentials put them, and those tagged 2 moved as one body. The undoped stacks' and crystalline oxides' values were calculated beforehand in our DFT code, with the same PAW files. A threshold shift is the vacuum step of a blank, which is the same stack with a layer of HfO₂, less this stack's. The learned potential is poor for open 4f shells, so it melted Y in place of Dy, and only the DFT relaxation tells the two apart. There Dy is trivalent, with its 4f electrons held in the core, so their levels are left out of the gap.", "check_against_measurements": "This method missed its check: for six elements, differences between mean shifts were 0.32 V off, where 0.25 was allowed and predicting no change gives 0.44. That supports a large change's direction, and not its size. The other quantities are unchecked. No measured shift was compared for Ba. Measured with Dy alone, in other stacks: about −0.25 V from a 1 nm cap, of which an unknown share reached the interface (Van Elshocht et al., Journal of Vacuum Science and Technology B 27, 209, 2009).", "limits": "There is no silicon channel, gate metal or fixed charge, and the layer was put at the interface by hand. The potentials have no explicit long-range electrostatics. PET-MAD's energies favour large dipoles more than r²SCAN's do, so it probably exaggerates differences between layers. The slab's free faces can set its gap. The melt's height is fixed by an assumed volume for each oxide, which the added thickness mostly repeats.", "note": "This is one small glass. Its step scatters from glass to glass by 0.6 to 1.2 V, depending on the layer, so only the mean of many is a prediction. A state's shares are as our DFT code divides it among the atoms, and another division would give other shares.", "caution": "Some of these results are doubtful; see the notes after them.", "zero_of_the_shifts": "The blank only adds HfO₂ to HfO₂, which should shift nothing, yet its vacuum step lies 0.26 ± 0.05 V from that of the stack with no layer, for an unknown cause. So the zero of these shifts is unsure by about that much, and those from the blank were mostly more negative than the measured ones.", "threshold_shift_of_all_cells_V": {"mean": -1.202, "standard_error": 0.08, "cells": 128, "mean_from_the_stack_with_no_layer": -0.937}, "r2SCAN": {"vacuum_step_hafnia_less_silica_eV": 0.945, "slab_gap_eV": 2.13, "highest_filled_state_shares": {"O": 0.96, "Si": 0.0, "Hf": 0.04, "Dy": 0.0, "Ba": 0.0}, "lowest_empty_state_shares": {"O": 0.54, "Si": 0.44, "Hf": 0.0, "Dy": 0.0, "Ba": 0.02}, "threshold_shift_V": -2.62, "largest_force_left_eV_per_angstrom": 0.272, "dopants": {"Ba": {"effective_coordination_number": 4.91, "oxygen_bond_angstrom": 2.666, "share_of_its_oxygens_on_Si": 0.63, "share_of_its_oxygens_on_Hf": 0.41}, "Dy": {"effective_coordination_number": 4.52, "oxygen_bond_angstrom": 2.199, "share_of_its_oxygens_on_Si": 0.5, "share_of_its_oxygens_on_Hf": 0.4}}, "Si_O_Si_bridges": 41, "oxygens_on_one_Si": 13, "O_O_bonds": 0}, "structure_from_the_learned_potentials": {"cell_angstrom": [10.5, 10.5, 30.0], "elements": "O O O Si O O O Si Si Si O O O O Si O O O O O O O O O O Si Si O O O Si Si O Si O O Si O O O Si Si Si O Si O O Si O O O O O O O O Si O Si O O Si Si O Si O Si Si O Si O O O Hf O O Hf O O Hf O O O Hf O O Hf Hf Hf O O Hf Hf O O O Hf Hf O O O O O O O Hf O Hf Hf Hf O O O O O O O Hf O O Hf O O Hf O Hf O O O Hf Hf O Hf O O O O O O O O Hf Hf O Dy O Ba O O Ba Dy O O O Ba Ba O O Ba O Ba", "tags": "10011101101011011000001010011010111000100000101001110010001011000011011122122111111212222111221121222212211112121222111122112111111121211222212111111111111111111", "positions_angstrom": [[5.412, 0.865, 11.654], [8.244, 7.063, 5.322], [1.873, 1.411, 7.142], [2.829, 2.272, 10.332], [1.392, 2.885, 9.966], [2.337, 6.453, 10.382], [1.326, 9.439, 7.411], [6.67, 6.104, 10.862], [10.264, 2.822, 9.733], [7.905, 9.722, 8.618], [6.146, 2.605, 9.704], [9.821, 8.393, 6.601], [4.604, 4.621, 14.22], [2.487, 8.766, 11.983], [4.308, 3.884, 6.531], [0.426, 10.393, 11.903], [5.451, 5.191, 10.309], [9.495, 9.501, 8.948], [7.973, 9.884, 5.407], [5.726, 4.216, 5.808], [7.394, 2.097, 5.675], [3.8, 10.243, 7.636], [0.834, 2.339, 13.085], [7.485, 3.846, 7.724], [7.678, 6.018, 9.549], [7.238, 3.66, 6.111], [0.405, 1.994, 6.891], [9.65, 1.966, 10.963], [7.362, 5.451, 12.178], [1.698, 5.361, 7.878], [3.904, 6.084, 14.267], [2.68, 9.256, 8.258], [3.816, 3.44, 10.815], [1.897, 10.097, 11.262], [8.988, 1.012, 13.35], [7.784, 0.582, 7.737], [1.443, 4.853, 6.347], [3.001, 4.612, 5.836], [7.432, 8.316, 13.902], [8.394, 4.509, 5.333], [8.338, 4.94, 8.582], [3.43, 1.327, 7.531], [1.965, 6.646, 8.817], [0.536, 7.417, 8.874], [7.974, 1.74, 14.481], [4.382, 4.26, 8.135], [9.438, 4.194, 9.567], [0.031, 8.687, 8.003], [7.431, 8.528, 7.579], [2.719, 1.018, 11.383], [2.129, 9.767, 9.7], [5.167, 7.109, 14.606], [0.649, 3.451, 6.254], [0.347, 5.81, 5.544], [7.076, 10.342, 9.918], [4.195, 2.248, 6.444], [9.213, 5.822, 5.859], [9.158, 5.789, 7.486], [6.737, 7.514, 15.096], [9.852, 1.128, 6.011], [3.524, 6.545, 12.696], [10.261, 1.407, 12.409], [8.248, 0.815, 6.183], [3.086, 7.684, 8.198], [8.273, 8.459, 6.164], [10.147, 2.132, 8.286], [2.198, 7.056, 11.915], [4.938, 3.84, 9.652], [3.798, 1.894, 9.003], [6.225, 1.157, 10.392], [0.783, 6.834, 12.595], [6.436, 7.659, 11.082], [9.254, 1.012, 22.402], [5.33, 9.849, 23.103], [10.143, 7.425, 18.759], [4.056, 2.706, 24.3], [5.529, 6.17, 22.79], [5.729, 0.54, 18.333], [9.67, 7.855, 22.061], [1.711, 2.963, 17.75], [2.33, 9.753, 20.508], [7.44, 6.544, 21.737], [9.87, 5.728, 20.848], [2.95, 7.732, 24.046], [4.818, 6.163, 20.568], [1.162, 4.382, 22.607], [5.423, 2.636, 22.76], [7.884, 0.97, 23.938], [0.492, 6.379, 22.59], [3.982, 8.161, 18.539], [1.24, 2.272, 20.944], [7.485, 10.019, 17.168], [2.71, 4.385, 23.909], [3.51, 9.687, 24.495], [8.97, 3.721, 22.143], [9.168, 3.73, 19.273], [0.091, 2.58, 22.867], [2.777, 1.202, 20.605], [6.129, 8.118, 23.592], [6.978, 5.957, 24.287], [3.916, 4.29, 22.264], [6.444, 4.355, 22.383], [7.659, 9.15, 21.555], [8.844, 9.491, 23.9], [1.255, 8.327, 23.137], [10.361, 5.455, 18.912], [6.714, 2.422, 13.735], [6.846, 10.373, 20.286], [7.896, 4.552, 20.629], [8.105, 7.591, 23.461], [7.438, 0.668, 15.548], [9.252, 2.639, 24.419], [10.402, 4.242, 17.161], [1.579, 2.715, 24.472], [1.68, 6.141, 24.351], [1.234, 0.724, 22.932], [6.79, 2.84, 20.232], [8.669, 7.702, 20.216], [8.382, 0.903, 18.464], [4.278, 4.239, 18.582], [10.341, 9.82, 22.338], [3.983, 7.76, 22.388], [9.996, 9.703, 20.315], [3.368, 4.788, 20.344], [6.267, 0.026, 24.678], [5.457, 2.603, 18.784], [5.113, 9.646, 20.867], [7.901, 6.02, 19.216], [6.43, 8.456, 16.385], [3.438, 8.1, 20.414], [8.82, 2.764, 17.544], [6.868, 3.282, 17.509], [8.016, 4.283, 23.785], [0.215, 1.628, 17.766], [6.547, 0.908, 22.373], [7.415, 8.902, 19.007], [1.694, 4.583, 19.06], [6.777, 2.722, 24.268], [9.408, 6.016, 23.797], [3.933, 0.91, 22.424], [4.135, 5.998, 24.309], [10.399, 10.159, 18.374], [2.809, 1.106, 24.071], [4.308, 2.582, 20.614], [6.784, 4.54, 14.067], [7.401, 6.096, 15.47], [5.731, 6.328, 17.921], [8.755, 2.942, 15.295], [2.165, 6.503, 20.886], [3.72, 2.023, 14.16], [3.724, 10.07, 17.481], [3.054, 1.558, 18.549], [2.607, 6.324, 15.149], [1.594, 9.625, 17.588], [1.348, 8.682, 15.333], [5.171, 9.07, 12.808], [9.359, 9.451, 16.847], [3.492, 10.178, 15.328], [8.981, 7.957, 12.005], [2.31, 3.094, 15.955], [0.563, 4.47, 14.655]]}, "structure_after_r2SCAN": {"cell_angstrom": [10.5, 10.5, 30.0], "elements": "O O O Si O O O Si Si Si O O O O Si O O O O O O O O O O Si Si O O O Si Si O Si O O Si O O O Si Si Si O Si O O Si O O O O O O O O Si O Si O O Si Si O Si O Si Si O Si O O O Hf O O Hf O O Hf O O O Hf O O Hf Hf Hf O O Hf Hf O O O Hf Hf O O O O O O O Hf O Hf Hf Hf O O O O O O O Hf O O Hf O O Hf O Hf O O O Hf Hf O Hf O O O O O O O O Hf Hf O Dy O Ba O O Ba Dy O O O Ba Ba O O Ba O Ba", "tags": "10011101101011011000001010011010111000100000101001110010001011000011011122122111111212222111221121222212211112121222111122112111111121211222212111111111111111111", "positions_angstrom": [[5.558, 0.903, 11.774], [8.244, 7.063, 5.322], [1.873, 1.411, 7.142], [2.842, 2.278, 10.346], [1.39, 2.862, 9.976], [2.38, 6.446, 10.363], [1.326, 9.439, 7.411], [6.695, 6.163, 10.781], [10.26, 2.797, 9.745], [7.905, 9.722, 8.618], [6.142, 2.605, 9.74], [9.821, 8.393, 6.601], [4.711, 4.391, 13.856], [2.722, 8.775, 11.938], [4.308, 3.884, 6.531], [0.538, 10.297, 11.785], [5.477, 5.216, 10.264], [9.495, 9.501, 8.948], [7.973, 9.884, 5.407], [5.726, 4.216, 5.808], [7.394, 2.097, 5.675], [3.8, 10.243, 7.636], [0.879, 2.229, 12.923], [7.485, 3.846, 7.724], [7.665, 6.079, 9.441], [7.238, 3.66, 6.111], [0.405, 1.994, 6.891], [9.63, 1.873, 10.906], [7.502, 5.431, 11.977], [1.698, 5.361, 7.878], [4.194, 5.908, 14.092], [2.68, 9.256, 8.258], [3.81, 3.475, 10.793], [2.05, 10.078, 11.256], [9.081, 0.733, 13.217], [7.784, 0.582, 7.737], [1.443, 4.853, 6.347], [3.001, 4.612, 5.836], [7.832, 8.101, 13.766], [8.394, 4.509, 5.333], [8.338, 4.94, 8.582], [3.43, 1.327, 7.531], [1.965, 6.646, 8.817], [0.536, 7.417, 8.874], [8.245, 1.45, 14.499], [4.382, 4.26, 8.135], [9.429, 4.181, 9.576], [0.031, 8.687, 8.003], [7.431, 8.528, 7.579], [2.842, 1.007, 11.37], [2.172, 9.771, 9.686], [5.676, 6.659, 14.39], [0.649, 3.451, 6.254], [0.347, 5.81, 5.544], [7.07, 10.351, 9.899], [4.195, 2.248, 6.444], [9.213, 5.822, 5.859], [9.158, 5.789, 7.486], [7.217, 7.212, 14.934], [9.852, 1.128, 6.011], [3.782, 6.573, 12.604], [10.311, 1.257, 12.314], [8.248, 0.815, 6.183], [3.086, 7.684, 8.198], [8.273, 8.459, 6.164], [10.147, 2.132, 8.286], [2.418, 7.079, 11.901], [4.948, 3.853, 9.657], [3.798, 1.894, 9.003], [6.297, 1.173, 10.463], [1.036, 6.874, 12.652], [6.486, 7.704, 11.036], [9.842, 0.74, 22.21], [5.918, 9.577, 22.911], [10.684, 7.226, 18.531], [4.644, 2.434, 24.109], [6.118, 5.898, 22.599], [6.234, 0.223, 18.133], [10.252, 7.6, 21.878], [2.208, 2.662, 17.674], [2.902, 9.454, 20.269], [8.015, 6.27, 21.526], [10.444, 5.51, 20.652], [3.538, 7.46, 23.855], [5.384, 5.862, 20.344], [1.75, 4.11, 22.416], [6.012, 2.364, 22.568], [8.472, 0.698, 23.747], [1.08, 6.107, 22.398], [4.519, 7.846, 18.329], [1.877, 2.007, 20.735], [7.904, 9.706, 16.987], [3.298, 4.113, 23.718], [4.099, 9.415, 24.304], [9.566, 3.463, 21.955], [9.787, 3.424, 19.199], [0.679, 2.308, 22.676], [3.376, 0.896, 20.419], [6.717, 7.846, 23.4], [7.566, 5.685, 24.096], [4.504, 4.018, 22.073], [7.032, 4.083, 22.192], [8.22, 8.879, 21.361], [9.432, 9.219, 23.709], [1.843, 8.055, 22.946], [10.876, 5.223, 18.719], [7.118, 2.411, 13.823], [7.428, 10.112, 20.098], [8.468, 4.253, 20.454], [8.693, 7.319, 23.27], [7.483, 0.278, 15.31], [9.84, 2.367, 24.228], [10.865, 3.938, 17.037], [2.167, 2.443, 24.281], [2.268, 5.869, 24.16], [1.822, 0.452, 22.74], [7.346, 2.529, 20.044], [9.228, 7.431, 20.056], [8.852, 0.546, 18.309], [4.781, 3.923, 18.378], [10.929, 9.548, 22.147], [4.571, 7.488, 22.197], [10.534, 9.43, 20.137], [3.908, 4.498, 20.165], [6.855, -0.246, 24.486], [5.965, 2.288, 18.608], [5.679, 9.383, 20.66], [8.542, 5.703, 18.996], [6.849, 8.108, 16.223], [4.026, 7.816, 20.224], [9.345, 2.427, 17.518], [7.392, 3.005, 17.383], [8.604, 4.011, 23.594], [0.733, 1.311, 17.749], [7.135, 0.636, 22.182], [7.961, 8.594, 18.804], [2.21, 4.327, 18.891], [7.365, 2.45, 24.077], [9.996, 5.744, 23.606], [4.521, 0.638, 22.233], [4.723, 5.726, 24.118], [10.859, 9.805, 18.189], [3.397, 0.834, 23.879], [4.876, 2.313, 20.421], [6.896, 4.508, 13.818], [7.939, 5.801, 15.215], [6.303, 5.991, 17.819], [9.319, 2.275, 15.395], [2.752, 6.234, 20.714], [4.165, 1.793, 14.161], [4.19, 9.734, 17.304], [3.634, 1.264, 18.346], [2.988, 6.173, 15.071], [2.062, 9.366, 17.367], [1.611, 8.441, 15.16], [5.496, 9.081, 13.083], [9.792, 9.253, 16.56], [3.961, 9.848, 15.125], [9.217, 7.803, 11.826], [2.698, 2.81, 15.839], [0.899, 4.191, 14.619]]}, "notes_on_the_results": {"known_limit": "Where our DFT code holds a lanthanide's 4f shell in the core, it uses pslibrary's PAW files with an added f projector. That projector was set by agreement with VASP, so a repeat in VASP isn't wholly independent. "}, "run_times": ["melt and quench of 2 cells with the learned potential PET-MAD, 64 runs (161 atoms): 2,192 to 5,043 s each on 4 vCPUs (AMD EPYC, Intel Xeon).", "r²SCAN relaxation in our DFT code, 128 runs (161 atoms): 113 to 1,314 s each on 16 vCPUs (AMD EPYC, Intel Xeon).", "HSE06 single point in our DFT code, 4 runs (161 atoms): 537 to 1,134 s each on 16 vCPUs (AMD EPYC, Intel Xeon)."]}